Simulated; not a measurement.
{"formula": "Nb3Ir", "space_group": "Pm-3n", "property": "relaxed structure and ground state", "method": {"name": "LDA", "program": "dft", "in_general": "The crystal is relaxed with density functional theory in a plane-wave PAW code, using LDA, the local density approximation, with spin. DFT starts from a learned potential's guess (PET-MAD or PET-OMat) where that lies near the starting structure, and from the starting structure too where the guess goes far. A few collinear magnetic orders are tried wherever a moment survives, and the relaxation keeps the starting symmetry unless such an order lowers it. All this is at 0 K, for perfectly ordered crystals, without zero-point energy, spin–orbit coupling, a Hubbard U or long-range dispersion forces.", "caveats": ["Its PAW files were made for PBE, and in tests two programs' LDA formation energies typically differed by 0.01 eV per atom, and by 0.02 in oxides."]}, "values": {"volume_Å3_per_atom": 16.4, "density_g_per_cm3": 11.92, "formation_energy_eV_per_atom": -0.419, "band_gap_eV": 0.0, "magnetic_order": "none"}, "structure": {"cell": {"a": 5.081}, "sites": [["Nb", "6c", 0.25, 0, 0.5], ["Ir", "2a", 0, 0, 0]], "relaxed_in": "LDA", "starting_structure": "a measured one from the Crystallography Open Database", "before_relaxation": {"space_group": "Pm-3n", "cell": {"a": 5.131}, "sites": [["Nb", "6c", 0.25, 0, 0.5], ["Ir", "2a", 0, 0, 0]]}}, "measured": ["Measured at an unlisted temperature: a = 5.131 Å (Geller et al., Journal of the American Chemical Society 77, 1502, 1955; COD 4124664). The relaxed volume is 2.9% smaller."], "notes_on_the_results": {"notes": ["Relaxed Nb₃Ir: space group Pm-3n, 8 atoms in the primitive cell, 16.40 Å³ per atom, 11.92 g/cm³", "Neighbours: Nb has 10 Nb (2 at 2.54 and 8 at 3.11 Å) and 4 Ir at 2.84 Å. Ir has 12 Nb at 2.84 Å [icosahedron].", "Formation energy: −0.419 eV per atom, from bcc Nb (space group Im-3m) and fcc Ir (space group Fm-3m).", "Magnetism: no moments. No lower state came from starting with parallel spins.", "Band gap (LDA): none, so it is a metal. The density of states at the Fermi level, averaged over about 0.1 eV, is 0.72 per eV per atom."]}, "run_times": {"this_calculation": ["LDA single point, 5 runs (8 atoms): from 5 s (5×5×5 k-mesh, spin-polarised) to 11 s (686 k-points) on 4 vCPUs, summing to 32 s.", "LDA relaxation (8 atoms, 500 k-points, 4 steps): 11 s on 4 vCPUs (AMD EPYC).", "LDA single point with band energies (8 atoms, 500 k-points, bands at 78 k-points): 10 s on 4 vCPUs (Intel Xeon).", "Together these used 3.5 vCPU-minutes."]}}